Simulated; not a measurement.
{"formula": "Bi3(TeO6)(BO3)", "space_group": "P6_3", "property": "an insulator's quasiparticle gap, as photoemission measures it", "method": {"name": "G₀W₀, starting from the crystal as relaxed in r²SCAN", "program": "dft", "settings": {"start": "HSE06"}, "as_run": ["G₀W₀ from HSE06, by the DFT code, on the structure that r²SCAN relaxed in the DFT code, with the screening's full dependence on frequency and without spin–orbit coupling or phonons."], "by_quantity": ["band gap, least direct gap: G₀W₀ from HSE06"], "in_general": "One step of many-body perturbation theory corrects a starting functional's band edges for screened exchange and correlation. Excitons, phonons and spin–orbit coupling, which usually lower absorption edges, are left out. Started from r²SCAN it averaged 0.1 eV above 24 simple solids' measured gaps, and started from HSE06 0.3, scattering by 0.2. From r²SCAN, shallow filled d levels left gaps too narrow, by 1.4 eV in CuCl and 0.5 in ZnO, probably partly because our basis is incomplete. The DFT code calculates the quasiparticle levels. Our own scripts extrapolate them in plane waves and k-points, interpolate the corrections onto the crystal's denser bands, and for heavy atoms may estimate spin–orbit coupling from its effect in r²SCAN."}, "notes": ["G₀W₀ from HSE06, by the DFT code, on the structure that r²SCAN relaxed in the DFT code, with the screening's full dependence on frequency and without spin–orbit coupling or phonons."], "caution": "Some of these results are doubtful; see the notes after them.", "values": {"band_gap_by_G₀W₀_from_HSE06_in_eV": 4.82, "least_direct_gap_by_G₀W₀_from_HSE06_in_eV": 4.96, "excess_of_the_least_direct_gap_over_the_band_gap_by_G₀W₀_from_HSE06_in_eV": 0.14}, "structure": {"cell": {"a": 8.798, "c": 5.87}, "sites": [["Bi", "6c", 0.0491, 0.3466, 0], ["B", "2a", 0, 0, 0.1851], ["Te", "2b", "1/3", "2/3", 0.5275], ["O", "6c", 0.079, 0.1799, 0.6798], ["O", "6c", 0.1249, 0.5842, 0.7161], ["O", "6c", 0.2141, 0.7538, 0.3395]], "relaxed_in": "r²SCAN", "starting_structure": "a measured one from the Crystallography Open Database"}, "notes_on_the_results": {"notes": ["Band gap by G₀W₀: 4.82 eV, indirect, from a point near k = (0, 0, 0.16) to Γ. At their nearest, the two edges' k-points lie 0.17 Å⁻¹ apart. The least direct gap is 4.96 eV, at a point near k = (0, 0, 0.1). Here k is in the reciprocal axes of the conventional cell.", "In HSE06, G₀W₀'s two edge states lie 4.03 eV apart. With bare exact exchange in place of HSE06's exchange and correlation they would lie 10.7 eV apart, so screening takes back 5.9 eV. The quasiparticles' weights Z are 0.80 at the top and 0.84 at the bottom.", "Convergence: 16 k-points, with the screening and the empty bands cut off at 100 eV, give an unconverged 4.32 eV. Extrapolating the mesh, from 8 and 16 points, changes that by −0.01 eV. Extrapolating the basis, by runs with harder PAW files and cutoffs of up to 260 eV on a coarser mesh, from r²SCAN, and by a remainder that is fitted to higher cutoffs in small cells, changes it by +0.51 eV. An edge lies between the mesh's points, where the correction is interpolated. The numerical error is about ±0.10 eV, mostly from the basis.", "Spin–orbit coupling narrows r²SCAN's gap by 0.45 eV."], "on_the_method": {"caveats": ["An edge lies between the mesh's points, where the correction is interpolated. The numerical error is about ±0.10 eV, mostly from the basis."], "uncertainty_of_the_calculation": {"band gap": "0.1 eV"}}}, "run_times": {"this_calculation": ["G₀W₀@HSE06 quasiparticle energies with their ground state, 2 runs (28 atoms, 1,012 bands, 100 eV screening cutoff): 32 s (2×2×2 k-mesh) and 92 s (16 k-points) on 16 vCPUs.", "G₀W₀@r²SCAN quasiparticle energies with their ground state, 2 runs (28 atoms, 2 k-points): 50 s (1,012 bands, 100 eV screening cutoff) and 55 s (1,103 bands, 105 eV screening cutoff) on 4 vCPUs (Intel Xeon).", "G₀W₀@r²SCAN quasiparticle energies with their ground state (28 atoms, 2 k-points, 2,036 bands, 165 eV screening cutoff): 67 s on 16 vCPUs (AMD EPYC).", "G₀W₀@r²SCAN quasiparticle energies with their ground state (28 atoms, 2 k-points, 3,888 bands, 260 eV screening cutoff): 81 s on 60 vCPUs (AMD EPYC).", "r²SCAN single point with band energies, 2 runs (28 atoms, 36 k-points): 14 s (bands at 2 k-points) and 34 s (bands at 5 k-points) on 4 vCPUs.", "r²SCAN+SOC single point with band energies (28 atoms, 36 k-points, with a search for the band edges over many further k-points): 43 s on 16 vCPUs (Intel Xeon).", "Together these used 2.6 vCPU-hours."]}}